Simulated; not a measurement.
{"formula": "ZnGa2Se4", "space_group": "I-4", "property": "Seebeck coefficient against doping and temperature", "of": {"carriers": "holes"}, "method": {"name": "Boltzmann equation at a constant relaxation time, on r²SCAN's bands with spin–orbit coupling", "program": "The DFT code and BoltzTraP2 26.3.1"}, "notes": ["BoltzTraP2 interpolated the bands from 261 k-points that symmetry leaves distinct, and misses further points near the edges by about 1 meV.", "Each mass is that of one parabolic band with as many holes and the same conductivity or Seebeck coefficient.", "The values without an axis are for grains of all orientations side by side.", "While one sign of carrier conducts, the coefficient depends on how the relaxation time changes with energy, and not on its length. The second set of values has scattering in proportion to the density of states, which in doped crystals missed measurements by more, nearly always falling short, and sometimes had the wrong sign.", "Doping only moves the Fermi level in the static crystal's bands, which is crude at 10²¹ per cm³. Phonon drag and polarons are left out, and whether the crystal can be so doped or so heated isn't calculated.", "The remaining notes are on the crystal's structure and ground state.", "The gap in r²SCAN is typically 20 to 30% too narrow, by our tests."], "caution": "Some of these results are doubtful; see the notes after them.", "structure": {"cell": {"a": 5.569, "c": 10.929}, "sites": [["Zn", "2a", 0, 0, 0], ["Ga", "2b", 0, 0, 0.5], ["Ga", "2c", 0, 0.5, 0.25], ["Se", "8g", 0.2362, 0.257, 0.6322]], "relaxed_in": "r²SCAN", "starting_structure": "a calculated one from the Materials Project"}, "values": {"net_doping_per_cm3": [1e+18, 1e+19, 1e+20, 1e+21], "seebeck_coefficient_microvolt_per_K": {"300 K": [536, 340, 163, 58], "600 K": [647, 449, 259, 111], "900 K": [714, 516, 322, 152]}, "seebeck_coefficient_with_scattering_by_density_of_states_microvolt_per_K": {"300 K": [446, 257, 104, 21], "600 K": [562, 366, 181, 48], "900 K": [627, 429, 237, 77]}, "seebeck_coefficient_by_axis_microvolt_per_K": {"a": {"300 K": [535, 340, 163, 58], "600 K": [646, 448, 258, 108], "900 K": [711, 513, 319, 148]}, "c": {"300 K": [538, 342, 163, 60], "600 K": [649, 452, 262, 116], "900 K": [720, 522, 328, 160]}}, "conductivity_over_relaxation_time_1e18_per_ohm_m_s": {"300 K": [0.032, 0.32, 3.1, 27], "600 K": [0.03, 0.3, 2.9, 26], "900 K": [0.027, 0.27, 2.6, 24]}, "conductivity_over_relaxation_time_by_axis_1e18_per_ohm_m_s": {"a": {"300 K": [0.033, 0.32, 3.1, 27], "600 K": [0.03, 0.3, 2.9, 25], "900 K": [0.026, 0.26, 2.6, 23]}, "c": {"300 K": [0.032, 0.32, 3.1, 27], "600 K": [0.03, 0.3, 2.9, 26], "900 K": [0.027, 0.27, 2.7, 25]}}, "fermi_level_below_the_valence_band_top_eV": {"300 K": [-0.09, -0.02, 0.05, 0.22], "600 K": [-0.24, -0.12, 0.01, 0.2], "900 K": [-0.43, -0.25, -0.06, 0.17]}, "conductivity_mass_in_electron_masses": {"300 K": [0.87, 0.87, 0.9, 1.1], "600 K": [0.95, 0.95, 0.97, 1.1], "900 K": [1.1, 1.1, 1.1, 1.2]}, "seebeck_mass_in_electron_masses": {"300 K": [1.4, 1.4, 1.5, 2.0], "600 K": [1.6, 1.6, 1.7, 2.0], "900 K": [1.8, 1.8, 1.9, 2.1]}, "highest_power_factor_over_relaxation_time_1e10_W_per_m_K2_s": {"300 K": 9.3, "600 K": 31, "900 K": 54}, "doping_at_that_power_factor_per_cm3": {"300 K": 5e+20, "600 K": 1e+21, "900 K": 1e+21}, "seebeck_coefficient_at_that_power_factor_microvolt_per_K": {"300 K": 79, "600 K": 111, "900 K": 152}, "with_a_coefficient_of_at_least_100_microvolt_per_K": {"highest_power_factor_over_relaxation_time_1e10_W_per_m_K2_s": {"300 K": 9.2}, "doping_at_that_power_factor_per_cm3": {"300 K": 3e+20}, "seebeck_coefficient_at_that_power_factor_microvolt_per_K": {"300 K": 101}}, "gap_of_these_bands_eV": 1.91}, "ground_state": {"method": "r²SCAN", "program": "dft", "energy_above_hull_meV_per_atom": 0, "magnetic_order": "none"}, "notes_on_the_results": {"notes": ["The bands have a gap of 1.91 eV, against a gap of 2.04 eV without spin–orbit coupling.", "Within 0.3 eV of their top, the valence bands have maxima at Γ (one valley) and at Γ (one valley, 0.02 eV lower).", "The highest power factor is sought among the dopings of 10¹⁷ to 10²¹ per cm³ that give the coefficient the carriers' own sign, and leave the Fermi level within 0.5 eV of the gap. At 600 and 900 K it is still rising at one of those limits. At 300 K its coefficient is under 100 μV/K in size, so the carriers' own conduction of heat would leave a poor thermoelectric."], "on_the_method": {"known_error": "In our only tests with gaps over 1 eV in r²SCAN, on three oxides and TiCoSb, whose gaps reach 2.2 eV, it fell short of all 14 measured coefficients, typically by a third."}}, "run_times": {"this_property": ["r²SCAN+SOC single point with band energies, 3 runs (7 atoms, 4×4×4 k-mesh): from 17 s (bands at 39 k-points) to 33 s (bands at 131 k-points) on 16 vCPUs (AMD EPYC), summing to 81 s.", "r²SCAN+SOC single point with band energies (7 atoms, 4×4×4 k-mesh, bands at 3 k-points): 21 s on 4 vCPUs (AMD EPYC).", "BoltzTraP2, band interpolation and Boltzmann transport (7 atoms, 10 bands, 261 irreducible k-points): 23 s on 4 vCPUs (AMD EPYC).", "BoltzTraP2, band interpolation and search for valleys (7 atoms, 10 bands, 261 irreducible k-points): 18 s on 4 vCPUs (AMD EPYC).", "Together these used 26 vCPU-minutes."]}}